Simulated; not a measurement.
{"formula": "ZrMnAl5", "space_group": "P4/mmm", "property": "altermagnetism and spin splitting", "method": {"name": "r²SCAN", "program": "dft", "known_error": "Its classing of a given order agreed with a second analysis for all 137 antiferromagnets in our tests, so it is as sure as the calculated order and structure."}, "notes": ["In the calculated order, spins are opposed in all of the Mn–Mn pairs at 4.17 Å and in none at 5.90 Å. The real crystal's pattern can be another.", "The remaining notes are on the crystal's structure and ground state.", "r²SCAN can give a metal moments that are too large, or that the real one lacks, and can choose the wrong order."], "caution": "The crystal's structure or ground state is in some doubt; see the notes after the results.", "structure": {"cell": {"a": 4.174, "c": 6.737}, "sites": [["Zr", "1a", 0, 0, 0], ["Mn", "1b", 0, 0, 0.5], ["Al", "1c", 0.5, 0.5, 0], ["Al", "4i", 0, 0.5, 0.3038]], "relaxed_in": "r²SCAN", "starting_structure": "a calculated one from the Open Quantum Materials Database"}, "values": {"is_altermagnet": false, "largest_spin_moment_within_a_sphere_μB": 2.26}, "ground_state": {"method": "r²SCAN", "program": "dft", "energy_above_hull_meV_per_atom": 66, "magnetic_order": "antiferromagnetic"}, "notes_on_the_results": {"notes": ["It isn't an altermagnet, since a translation takes one spin's atoms to the other's, which makes the two spins' bands the same at every k-point. None of the orders that were searched is one.", "The remaining notes are on the crystal's structure and ground state.", "Against the structure on which the magnetic orders were first compared, the lowest one's relaxation strains the crystal by up to 1.9%."]}}